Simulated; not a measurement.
{"formula": "Y4C2TeS", "space_group": "P-6m2", "property": "orbital make-up of the electronic states", "method": {"name": "r²SCAN, with Löwdin's projections of the states", "program": "our DFT code", "known_error": "In our tests on 61 crystals, our DFT code and VASP agreed within 0.05 eV on a centre and 1 point on a share nine times in ten, but another choice of orbitals often changes a share by 10 to 60% of itself, and typically moves a centre by 0.1 eV, or by 0.3 for an early metal's d and 0.7 for a metal's p."}, "notes": ["Our DFT code projects the states on free atoms' orbitals, made orthogonal by Löwdin's method, and our own script averages over energy, so counts and shares are approximate.", "A shell's centre is the mean energy of the middle 80% of its filled states, over all its element's atoms, and its marks are the means around their 10% and 90% points. Its count includes its share of the bonds, so a formally empty shell has one too.", "Energies are from the Fermi level, and states are counted down to −17 eV. A shell may have gaps between its marks, so its centre is a mean and needn't be a level. Weight in a distant band can pull a mark far out, and the centre too.", "Densities of states are of both spins, and are converged to about 5%, except beside narrow peaks and in dips. Those at the Fermi level are averaged over about 0.1 eV, so beside a steep edge they take in its tail.", "The rest of the states lies in shells that aren't named, such as most elements' outer s, or in no orbital, as between the atoms. Most metals' empty p shells aren't projected on, so their neighbours' counts and shares take in part of that weight.", "The d shell of Y is wide enough to take in part of the neighbours' states, so its weight in the filled states and at the Fermi level can be too high.", "These states are calculated without spin–orbit coupling, which would split Te 5p."], "structure": {"cell": {"a": 3.773, "c": 13.478}, "sites": [["Y", "2g", 0, 0, 0.3617], ["Y", "2h", "1/3", "2/3", 0.1651], ["C", "2i", "2/3", "1/3", 0.2622], ["Te", "1a", 0, 0, 0], ["S", "1d", "1/3", "2/3", 0.5]], "relaxed_in": "r²SCAN", "starting_structure": "a calculated one from the Open Quantum Materials Database"}, "values": {"filled_shells": {"Y 4d": {"electrons_per_atom": 1.8, "centre_eV": null, "lower_mark_eV": null, "upper_mark_eV": -1.2}, "C 2p": {"electrons_per_atom": 3.4, "centre_eV": -1.57, "lower_mark_eV": -2.4, "upper_mark_eV": -1.1}, "Te 5s": {"electrons_per_atom": 1.6, "centre_eV": -11.44, "lower_mark_eV": -12.1, "upper_mark_eV": -9.9}, "Te 5p": {"electrons_per_atom": 4.6, "centre_eV": -3.01, "lower_mark_eV": -4.6, "upper_mark_eV": -1.0}, "S 3p": {"electrons_per_atom": 4.8, "centre_eV": -4.04, "lower_mark_eV": -5.0, "upper_mark_eV": -2.6}}, "states_at_the_fermi_level_per_eV_per_atom": 0.13, "mean_states_per_eV_per_atom_in_ranges_from_the_fermi_level": {"−1.5 to 0 eV": 0.59, "−0.3 to 0 eV": 0.08, "0 to 0.3 eV": 0.13, "0 to 1.5 eV": 0.29}, "shares_at_the_fermi_level_percent": {"Y 4d": 62, "Te 5p": 26, "C 2p": 8, "S 3p": 1, "the rest": 3}, "states_at_the_fermi_level_per_eV_per_atom_of_its_element": {"Y 4d": 0.15, "C 2p": 0.041, "Te 5s": 0.001, "Te 5p": 0.26, "S 3p": 0.013}}, "ground_state": {"method": "r²SCAN", "program": "our DFT code", "energy_above_hull_meV_per_atom": 23, "magnetic_order": "none"}, "notes_on_the_results": {"notes": ["Part of Y 4d lies far down, among the s bands, which pull its lower mark down to −9.4 eV, and can pull its centre too, which comes out at −3.00 eV, so neither is given as a value.", "Within 1.5 eV of the Fermi level the density of states, per eV and atom and averaged over about 0.1 eV, is highest (2.06) at −1.25 eV. It stays above half of that from −1.63 to −1.12 eV, which reaches beyond those 1.5 eV. Within 1.5 eV of the Fermi level it is lowest (0.063) at −0.25 eV."]}, "run_times": {"this_property": ["Our DFT code, r²SCAN single point with density of states (8 atoms, 363 k-points, 2,000-point k-mesh for the density of states): 47 s on 4 vCPUs (AMD EPYC)."]}}